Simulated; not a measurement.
{"fragment": "Cl", "formula": "Cl", "covered_by": "Br*, 10 in the cell, or 6.5 a nm²", "face": "NbSi₂(10-12)", "about": "Part of a network of reactions for the thermal atomic layer deposition of NbSi2 on itself. The slab was cut from the crystal at rev-vdW-DF2's lattice (a = 4.810, c = 6.607 Å), and is 7.6 Å thick, with its lowest 52% of atoms held and Si outermost. In rev-vdW-DF2 it had the lowest surface energy, by only 1 to 3%, of 24 endings of 6 low-index faces that aren't polar, each in its smallest cell, at chemical potentials midway between those of the film's equilibria with its two neighbouring solids. In rev-vdW-DF2's tests of this slab with Cl, CO and an adatom, a finer k-mesh than the energies' moved an energy of adsorption by up to 0.006 eV (0.5%), a wider cell (where the site was the same) by 0.01 eV (1.0%), and more held layers by 0.03 eV (2.5%), where the percentages are of those energies' mean size.", "method": "Plane-wave PAW DFT in our DFT code. rev-vdW-DF2 made the structures and vibrations, from starts that learned potentials proposed, and r²SCAN+rVV10, optB88-vdW and RPBE are single points on those structures. optB88-vdW is close kin to rev-vdW-DF2, so their agreement shows little. RPBE has no dispersion, so it binds large fragments too weakly, to the slab and to each other. A star marks what is adsorbed. Energies are electronic, with no zero-point energy unless they say so. PET-MAD ran with D3 dispersion. The slab is Nb27Si60, with its lowest 45 atoms held, in a cell of 1.53 nm² by 22.5 Å, with a dipole correction. Its k-mesh is 2×2 shifted for structures and 3×3 shifted for energies, which are extrapolated from a Gaussian smearing of 0.2 eV. Each energy had a search for lower electronic states. rev-vdW-DF2's also tested for a magnet, and the other methods have spin only where it found one. In a bond or a structure the slab's atoms are marked (s) and the layer's (l), and z is from the slab's highest atom under the layer alone. Atoms count as bonded within 1.22 times the sum of their covalent radii plus 0.1 Å, and hollows of different stacking aren't told apart. Wavenumbers are with the slab held still, so by the reduced mass the stretch of a bond to one of its atoms is too low, by up to about half where that atom is much the lighter. The layer is held still too, so the stretch of a heavy atom's bond to one of its light atoms can be several times too low. The layer's copies are spectators, and whatever the equation names is added to them. Every structure has that same count, which stay whole on the slab but are arranged anew, and its energy is taken against the layer alone, as its own search arranged it, which needn't be the lowest way. What is added can squeeze the spectators into the rest of a small cell, which can cost more than on a wide face at this coverage. Only a metal atom that is added, bare or in a complex, may bond to spectators, and not if one of its ligands is their like. Any other bond to one counts as another species, and so as another step. Whether such a layer would form, or last at a process's temperature, isn't tested here.", "the_layer_alone_in_rev-vdW-DF2": {"copies_by_their_bonds": {"Br to 1 Nb and 1 Si": 6, "Br to 1 Si": 3, "Br to 1 Nb and 2 Si": 1}, "it_rebuilds_the_face": "It moves atoms of the slab by up to about 1.2 Å."}, "known_errors": ["Against 9 binding energies of H, O and small molecules on Ru, Rh and Ir, derived from measurements, the mean absolute error was 0.33 eV (29% of the mean size) in rev-vdW-DF2, 0.49 (43%) in r²SCAN+rVV10, 0.33 (29%) in optB88-vdW and 0.29 (25%) in RPBE. In rev-vdW-DF2, all of them were too strong. RPBE's error is mostly that of NH₃ and two alkanes, which it binds too weakly or not at all. In rev-vdW-DF2, 7 differences between them of over 0.2 eV (0.61 on average) were 25% off, and 100% had the right sign. So rev-vdW-DF2 missed our pass mark (0.2 eV and 25%, with differences under 50% off and 85% right in sign). Trends between faces are barely tested. No measured case had a halogen, a precursor or a large ligand, or was on Mo or a compound.", "That check is of clean faces. Among spectators only two values were checked, water's binding among O on Ru and CO's barrier to burning among O on Rh (with 0.44 of a layer, against the measured 0.5), and the mean absolute error was 0.18 eV (20% of the mean size) in rev-vdW-DF2, 0.33 (37%) in r²SCAN+rVV10, 0.18 (21%) in optB88-vdW and 0.27 (30%) in RPBE. These are too few for a pass.", "A lower arrangement may exist. A fragment that is no step's reactant has seldom had such a start.", "Of 161 random states and tops on covered faces, a search twice as long from another seed found one lower by over 0.1 eV for 29 (18%), by 1.12 eV at most, and only a higher one for 25. It found one for 1 of the 2 that had none.", "In 14 random cases with no spin in the narrower cells, VASP's r²SCAN+rVV10 gave the saddles' heights over their two ends within 0.008 eV of this program's on average (1.0% of their mean size), and 0.04 eV at worst."], "search": "The learned potential PET-MAD relaxed 118 starts, and then 64 changes to the lowest. Another learned potential relaxed the lowest again. DFT relaxed 5 of the proposed structures.", "reaction": "Cl(g) → Cl*", "its_energy_eV": {"covered": {"rev-vdW-DF2": -3.0, "r²SCAN+rVV10": -2.98, "optB88-vdW": -3.01, "RPBE": -2.32, "range": "0.69 eV, 24% of their mean size (0.03 eV without RPBE)", "signs": "agree"}, "clean": {"rev-vdW-DF2": -3.73, "r²SCAN+rVV10": -3.81, "optB88-vdW": -3.67, "RPBE": -3.22}}, "rise_from_the_clean_face_eV": {"rev-vdW-DF2": 0.73, "r²SCAN+rVV10": 0.84, "optB88-vdW": 0.66, "RPBE": 0.9, "range": "0.24 eV, 31% of their mean size (0.18 eV without RPBE)", "signs": "agree"}, "in_rev-vdW-DF2": {"bonded": "Cl to 1 Si", "bonded_on_the_clean_face": "Cl to 1 Nb and 1 Si", "bonds_to_the_slab_Å": {"Cl1–Si(s)": [2.12]}, "bader_charge_e": -0.72, "work_function_eV": {"the_layer_alone": 4.99, "with_it": 5.15}, "to_the_nearest_spectators_Å": ["Cl1–Br(l) 3.29", "Cl1–Br(l) 3.34", "Cl1–Br(l) 3.46"], "structure_Å": "Cl1 0.00 0.00 1.41; Si(s) 0.18 -0.11 -0.69; Br(l) -1.45 -2.93 1.12; Br(l) 2.39 2.28 0.94; Br(l) -3.31 -0.02 0.40"}, "notes_on_the_results": {"doubts": ["Cl*, with the layer, moves an atom of the slab by about 1.2 Å, so it doesn't simply lie on the face as that was cut."]}, "run_times": ["a search for a fragment's layers with the learned potential PET-MAD (109 atoms): 3,248 s on 16 vCPUs (AMD EPYC).", "anneals by molecular dynamics, and relaxations with a learned potential, and not DFT (97 atoms): 101 s on one shared H100.", "relaxations with a learned potential, and not DFT, 2 runs (97 to 98 atoms): 1 to 2 s each on one shared H100.", "rev-vdW-DF2 relaxation of a slab in our DFT code, 9 runs (97 to 98 atoms): 52 to 143 s each on 16 vCPUs (AMD EPYC, Intel Xeon).", "rev-vdW-DF2 single point on a slab in our DFT code, with a search for lower electronic states, 5 runs (97 to 98 atoms): 21 to 302 s each on 16 vCPUs (AMD EPYC, Intel Xeon).", "a search for a fragment's poses with the learned potential PET-MAD (88 atoms): 86 s on 16 vCPUs (AMD EPYC).", "a search for a fragment's poses among spectators with the learned potential PET-MAD (98 atoms): 419 s on 16 vCPUs (AMD EPYC).", "r²SCAN+rVV10 single point on a slab in our DFT code, with a search for lower electronic states, 2 runs (97 to 98 atoms): 127 to 349 s each on 16 vCPUs (AMD EPYC, Intel Xeon).", "optB88-vdW single point on a slab in our DFT code, with a search for lower electronic states, 2 runs (97 to 98 atoms): 49 to 63 s each on 16 vCPUs (AMD EPYC).", "RPBE single point on a slab in our DFT code, with a search for lower electronic states, 2 runs (97 to 98 atoms): 31 to 36 s each on 16 vCPUs (AMD EPYC).", "rev-vdW-DF2 force constants of an adsorbate by finite differences in our DFT code (98 atoms): 81 s on 16 vCPUs (AMD EPYC)."]}